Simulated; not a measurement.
{"formula": "Li2US3", "space_group": "C2/m", "property": "Bader charges", "method": {"name": "r²SCAN, with Bader's analysis of the density", "program": "our DFT code", "known_error": "In our tests on over 100 crystals, our DFT code's and VASP's mean charges of an element differed by 0.01 e in the median, and by about 0.3 e at most, in perchlorates, where our DFT code's match a calculation with all the electrons."}, "notes": ["A Bader charge is not an oxidation state: in a salt it's usually smaller, and in an alloy it also counts how the atoms share the space.", "Our own script averages the atoms' charges, and gives any maximum of the density on a bond between two like atoms of a non-metal or metalloid to those atoms.", "Electrons between the atoms, as in an electride, count as an atom's unless the density has a maximum there.", "The values leave out spin–orbit coupling.", "The remaining notes are on the crystal's structure and ground state.", "A partly filled 5f shell has several states in r²SCAN, and a calculation can end in one that is up to 0.1 eV per atom above the lowest, with another gap and another ranking of the magnetic orders.", "The ground state's moments on uranium are the spins alone, without the orbital moments that spin–orbit coupling brings. The real moments on uranium, and their order, may be quite different, or they may vanish.", "r²SCAN puts the filled 5f levels of uranium too high and the empty ones too low, which can close a gap, and then makes its magnetic order unreliable.", "r²SCAN can give a metal moments that are too large, or that the real one lacks, and can choose the wrong order."], "caution": "The crystal's structure or ground state is in some doubt; see the notes after the results.", "structure": {"cell": {"a": 6.751, "b": 11.688, "c": 6.524, "beta": 110.27}, "sites": [["Li", "2a", 0, 0, 0], ["Li", "2d", 0, 0.5, 0.5], ["Li", "4g", 0, 0.335, 0], ["U", "4h", 0, 0.1669, 0.5], ["S", "4i", 0.2405, 0, 0.7523], ["S", "8j", 0.2463, 0.1708, 0.2531]], "relaxed_in": "r²SCAN", "starting_structure": "a calculated one from the Materials Project"}, "values": {"mean_charges_e": {"Li": 0.91, "U": 2.08, "S": -1.3}, "mean_basin_volumes_Å3": {"Li": 4.0, "U": 19.1, "S": 31.2}}, "ground_state": {"method": "r²SCAN", "program": "our DFT code", "energy_above_hull_meV_per_atom": 0, "magnetic_order": "ferromagnetic", "kind_of_order_is_decided_in_this_method": false}, "notes_on_the_results": {"notes": ["The remaining notes are on the crystal's structure and ground state.", "The magnetic order is undecided, since the lowest states are too close to rank with confidence.", "The ground state's bands, in r²SCAN, touch or overlap only slightly, and that functional can close a real gap."]}, "run_times": {"this_property": ["Our DFT code, r²SCAN single point with Bader charges (12 atoms, 8×8×8 k-mesh, spin-polarised): 73 s on 16 vCPUs (AMD EPYC)."]}}